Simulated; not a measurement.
{"formula": "HfPd2", "space_group": "I4/mmm", "property": "optical response and colour of a metal", "method": {"name": "r²SCAN", "program": "dft", "known_error": "In our tests on 21 metals, its reflectance near 633 nm missed the measured one by 4 percentage points in the median, but by 19 to 28 in copper, TiN and AuAl₂, and in an earlier test by 38 in VN."}, "notes": ["The spectrum is that of independent particles, without local fields or spin–orbit coupling. The free electrons' damping isn't calculated, but taken as 0.1 eV. The transitions between bands are smeared by 0.1 eV, and their lifetimes, which would smooth peaks and dips, are left out.", "A reflectance is a flat surface's at normal incidence, and the colour is that of its mirror reflection in daylight. They and ε are means over polarisations. The film is free-standing and has that mean ε, and the sunlight is AM1.5G. The sphere is far smaller than the wavelength, and a value for a range is a mean over photon energy. The dip is the lowest clear local minimum from 390 to 750 nm, and its place is only rough.", "The lowest plasmon is taken as the first energy at which ε₁ rises through zero with an ε₂ under 2, or under 5 if that zero is sharp. The strongest peak of energy loss can lie far higher. Over 8 eV ε₁ often grazes zero, so the plasmon can be many eV wide, and another zero could have counted. Its energy hasn't been tested against measurement."], "values": {"unscreened_plasma_energy_of_free_electrons_eV": 4.82, "least_unscreened_plasma_energy_over_polarisations_eV": 4.03, "polarisation_of_plasmon_and_onset": "across c", "lowest_plasmon_eV": 11.04, "interband_onset_eV": null, "reflectance_percent": {"450 nm": 37, "550 nm": 37, "633 nm": 37, "650 nm": 38}, "permittivity_at_633_nm": {"ε1": 5.5, "ε2": 9.0}, "dip_in_reflectance": {"wavelength_nm": 480, "reflectance_percent": 35}, "interband_ε2": {"0.5 eV": 27, "0.75 eV": 29, "1 eV": 26, "1.25 eV": 13, "1.5 eV": 8.7, "2 eV": 8.8, "3 eV": 13, "5 eV": 14}, "colour_CIELAB": {"L*": 67, "a*": 2, "b*": 0, "C*": 2}, "sunlight_absorbed_by_an_opaque_piece_percent": 51, "daylight_through_a_10_nm_film_percent": 41, "width_of_hyperbolic_range_eV": 0.0, "absorption_of_a_small_sphere_in_water_um2_per_um3": {"400 to 700 nm": 12, "700 to 1350 nm": 9.0}, "mean_interband_ε2_from_800_to_2500_nm": 21}, "structure": {"cell": {"a": 3.405, "c": 8.713}, "sites": [["Hf", "2a", 0, 0, 0], ["Pd", "4e", 0, 0, 0.3387]], "relaxed_in": "r²SCAN", "starting_structure": "a calculated one from the Materials Project"}, "ground_state": {"method": "r²SCAN", "program": "dft", "energy_above_hull_meV_per_atom": 9, "magnetic_order": "none"}, "notes_on_the_results": {"notes": ["The free electrons' plasma energy is 4.82 eV (5.2 across c and 4.0 along c). The plasmon is given for light polarised across c, where the crystal conducts best. That polarisation's ε₁ first rises through zero at 1.76 eV, but with an ε₂ of 9.9 that is too damped to count as a plasmon. The lowest zero that is sharp, or has little loss, is the plasmon at 11.04 eV.", "Up to 8 eV, the mean ε₂ of the transitions between bands has local peaks of 29 at 0.8 eV and 20 at 4.4 eV. For light polarised across c, the ε₂ of the transitions between bands is already over 1 at 0.3 eV, the lowest energy that is looked at, so no onset is given. A clear window, in which it stays under 1 just above the plasmon, is looked for only where the plasmon lies under 5 eV.", "At 633 nm, depending on the polarisation, it reflects 39% across c and 35% along c, a contrast of 3 points by the unrounded values.", "Between 0.5 and 5 eV, a small sphere of it in water absorbs with its most prominent peak at 1.63 eV, where its cross-section for each volume is 14 μm² per μm³ and ε is −2.6 + 9.7i for the polarisation that absorbs most. By 5 eV that cross-section has risen further, to 40. The sphere's plasmon needs ε₁ near −3.5 and a small ε₂.", "From 1.20 eV to 1.75 eV, ε₁ is negative for one polarisation and positive for another, and that is the widest of several such stretches. But to count as hyperbolic it has to be larger in size than ε₂ in both, and no such range is 0.05 eV wide. Within that stretch it comes nearest at 1.45 eV, where ε is −8.5 + 12i across c and 5.1 + 7.0i along c."]}, "run_times": {"this_property": ["r²SCAN single point with independent-particle optics (3 atoms, 1,125 k-points, 63 bands, k·p interpolation between the k-points): 44 s on 4 vCPUs (AMD EPYC)."]}}